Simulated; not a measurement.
{"formula": "PbS3", "space_group": "P2_1/m", "property": "surface energy and band edges", "of": {"face": "(1 0 0)", "termination": "Pb, with S at 0.42 Å beneath it as cut"}, "method": {"name": "r²SCAN+rVV10 on a slab, with HSE06 for the band edges that are marked so", "program": "dft", "known_error": "In our tests on ten faces, ionisation energies were on average 0.4 eV off in HSE06 and 0.8 in r²SCAN, and up to 1.1 and 1.7 too low (MgO), and seven faces' affinities 0.3 and 0.4 eV off on average, and up to 0.9 and 1.2; the surface energy is untested."}, "notes": ["Layers, chains or molecules can stay where the learned potential left them, with forces under the limit, so the outer atoms' moves are unsure.", "The cut breaks 5.3 Pb–S (2.95 Å) bonds per nm², for the two new faces together.", "The slab is bare and stoichiometric. A learned potential (PET-OMat) chose its cut and starting positions, from which r²SCAN+rVV10 relaxed it, with its middle held. A reconstruction may have been missed.", "The remaining notes are on the crystal's structure and ground state.", "Without spin–orbit coupling, the gap in r²SCAN+rVV10 of a compound of Pb, Bi or Po can be far wider than the real one, as it is in PbTe and Bi₂Te₃."], "structure": {"cell": {"a": 5.619, "b": 4.015, "c": 9.341, "beta": 105.21}, "sites": [["Pb", "2e", 0.1986, 0.25, 0.3607], ["S", "2e", 0.3483, 0.25, 0.861], ["S", "2e", 0.6947, 0.25, 0.9429], ["S", "2e", 0.7241, 0.25, 0.4414]], "relaxed_in": "r²SCAN+rVV10", "starting_structure": "a calculated one from the Alexandria database", "slab": {"atoms": 32, "thickness_A": 21.7, "surface_cell": {"a": 4.02, "b": 9.34, "gamma": 90.0}}}, "values": {"surface_energy_J_per_m2": 0.23, "ionisation_energy_eV": 4.77, "electron_affinity_eV": 4.41, "ionisation_energy_hse06_eV": 4.9, "electron_affinity_hse06_eV": 4.31, "gap_at_face_eV": 0.36, "tensile_surface_stress_averaged_over_directions_N_per_m": 0.0, "outer_atoms_move_out_from_slab_middle_A": {"Pb": -0.1}}, "ground_state": {"method": "r²SCAN+rVV10", "program": "dft", "energy_above_hull_meV_per_atom": 84, "magnetic_order": "none"}, "notes_on_the_results": {"notes": ["The values leave out spin–orbit coupling, which takes the crystal's gap from 0.36 to 0.37 eV, and can move both band edges."]}, "run_times": {"this_property": ["The learned potential PET-OMat, first guess at the structure, which DFT may not use (8 atoms): 11 s on 4 vCPUs (AMD EPYC).", "The learned potential PET-OMat, screening and relaxations of candidate slabs, 3 runs (at most 128 atoms): from 60 s (1 face) to 2.3 min (12 faces) on 16 vCPUs, summing to 4.4 min.", "r²SCAN+rVV10 single point, 4 runs (cell with vacuum): from 13 s (24 atoms, 35 k-points) to 43 s (48 atoms, 14 k-points) on 16 vCPUs, summing to 1.8 min.", "r²SCAN+rVV10 single point, 4 runs (cell with vacuum): from 23 s (16 atoms, 12 k-points) to 43 s (24 atoms, 21 k-points) on 4 vCPUs (Intel Xeon), summing to 2.2 min.", "r²SCAN+rVV10 single point, 4 runs: from 6 s (8 atoms, 147 k-points) to 60 s (32 atoms, 14 k-points, cell with vacuum) on 4 vCPUs (Intel Xeon), summing to 85 s.", "r²SCAN+rVV10 single point (16 atoms, 35 k-points, cell with vacuum): 11 s on 16 vCPUs (AMD EPYC).", "r²SCAN+rVV10 relaxation in a fixed cell (16 atoms, 24 k-points, cell with vacuum, 5 steps): 24 s on 4 vCPUs (AMD EPYC 9R45).", "r²SCAN+rVV10 relaxation in a fixed cell (32 atoms, 12 k-points, cell with vacuum, 8 steps): 30 s on 16 vCPUs (AMD EPYC).", "r²SCAN+rVV10 relaxation in a fixed cell, 3 runs (cell with vacuum): from 31 s (32 atoms, 18 k-points, 7 steps) to 2.0 min (48 atoms, 12 k-points, 10 steps) on 16 vCPUs (Intel Xeon), summing to 3.5 min.", "r²SCAN+rVV10 relaxation in a fixed cell (24 atoms, 18 k-points, cell with vacuum, 12 steps): 1.8 min on 4 vCPUs (Intel Xeon 6975P-C).", "r²SCAN+rVV10 single point with band energies, 3 runs (cell with vacuum): from 32 s (32 atoms, 21 k-points, bands at 21 k-points) to 56 s (48 atoms, 14 k-points, bands at 21 k-points) on 16 vCPUs (Intel Xeon), summing to 2.0 min.", "r²SCAN+rVV10 single point with band energies, 2 runs (8 atoms, bands at 1 k-point): 14 s (80 k-points) and 14 s (105 k-points) on 4 vCPUs (Intel Xeon).", "HSE06 single point with band energies (8 atoms, 80 k-points, bands at 7 k-points): 14 s on 16 vCPUs (AMD EPYC).", "HSE06 single point, 3 runs (cell with vacuum): from 42 s (16 atoms, 12 k-points) to 99 s (32 atoms, 4 k-points) on 16 vCPUs (Intel Xeon), summing to 3.3 min.", "Together these used 4.7 vCPU-hours.", "These runs were for 3 cuts of its faces together."]}}